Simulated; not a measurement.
{"formula": "ErCoO3", "space_group": "Pnma", "property": "phonon spectrum", "method": {"name": "harmonic phonons by finite displacements in r²SCAN+U", "program": "Our DFT code for the forces and phonopy 4.13 for the interpolation, with our own scripts for the force constants and sums", "known_error": "In our tests of r²SCAN on insulators without moments, the highest optical frequency at Γ, without any longitudinal shift, was typically 1.3% from the measured one (91 crystals) and the entropy at 298 K 1.2% (62), with nine in ten within about 6 and 4%, but one soft polar mode was 30% too low."}, "notes": ["The force constants are from frozen waves at 8 distinct wavevectors, on a superlattice that is at least 10 Å across.", "The LO–TO splitting is from Born charges and ε∞ found by perturbation theory in our DFT code with r²SCAN+U.", "The optical frequencies at Γ are without the shift of the longitudinal modes.", "The sums over the modes are given whether or not the crystal survives to each temperature, and leave out anharmonicity and thermal expansion.", "The sums also lack the part of the 4f electrons that are held in the core.", "An instability between the calculated wavevectors could be missed, as could a weak one to a uniform strain.", "The Debye temperature is that of a Debye spectrum with the same mean frequency, and can lie far from the usual one, which rests on the sound waves.", "The dispersion's lines are in the reciprocal axes of the conventional cell, and run from Γ up to the wave that doubles the primitive cell. A point with * is interpolated, which is least sure for the lowest branches, and can make a real mode imaginary. At ζ = 0 the longitudinal modes have their shift for that direction.", "Wavevectors q are in the reciprocal axes of the conventional cell.", "Our tests of these vibrations against measurement had no crystal with a partly filled 4f shell in the core.", "The remaining notes are on the crystal's structure and ground state.", "Er is calculated as trivalent, with its 4f electrons held in the core, so their moment and levels are left out. Its PAW file is pslibrary's, regenerated with an added f projector that was set by agreement with VASP.", "In a compound of low-spin Fe, Co or Ni without moments, the gap in r²SCAN+U can be too wide as well as too narrow."], "caution": "The crystal's structure or ground state is in some doubt; see the notes after the results.", "values": {"has_imaginary_modes": false, "highest_frequency_cm-1": 700, "optical_frequencies_at_gamma_cm-1": [95, 110, 114, 130, 142, 145, 148, 163, 173, 190, 191, 198, 215, 218, 258, 290, 296, 303, 314, 321, 325, 343, 343, 346, 352, 358, 364, 368, 378, 389, 427, 443, 446, 450, 474, 514, 529, 531, 532, 535, 538, 544, 548, 555, 561, 574, 575, 579, 589, 590, 597, 599, 601, 606, 658, 675, 685], "highest_longitudinal_frequency_at_gamma_cm-1": 700, "frequencies_at_zone_boundary_cm-1": {"q = (0, 1/2, 0)": [70, 70, 81, 81, 121, 121, 123, 123, 143, 143, 159, 159, 193, 193, 214, 214, 253, 253, 296, 296, 306, 306, 309, 309, 337, 337, 346, 346, 372, 372, 378, 378, 427, 427, 451, 451, 452, 452, 526, 526, 530, 530, 537, 537, 552, 552, 558, 558, 576, 576, 578, 578, 590, 590, 603, 603, 679, 679, 690, 690], "q = (1/2, 0, 1/2)": [85, 85, 99, 99, 112, 112, 117, 117, 135, 135, 171, 171, 205, 205, 223, 223, 262, 262, 278, 278, 283, 283, 286, 286, 317, 317, 335, 335, 386, 386, 389, 389, 422, 422, 464, 464, 469, 469, 480, 480, 530, 530, 534, 534, 557, 557, 565, 565, 573, 573, 594, 594, 603, 603, 614, 614, 654, 654, 680, 680], "q = (1/2, 1/2, 1/2)": [92, 92, 92, 92, 109, 109, 109, 109, 150, 150, 150, 150, 239, 239, 239, 239, 270, 270, 270, 270, 276, 276, 276, 276, 317, 317, 317, 317, 403, 403, 403, 403, 425, 425, 425, 425, 484, 484, 484, 484, 529, 529, 529, 529, 555, 555, 555, 555, 590, 590, 590, 590, 607, 607, 607, 607, 678, 678, 678, 678], "q = (0, 0, 1/2)": [92, 92, 98, 98, 106, 106, 129, 129, 132, 132, 152, 152, 209, 209, 250, 250, 264, 264, 270, 270, 285, 285, 305, 305, 331, 331, 342, 342, 359, 359, 368, 368, 431, 431, 457, 457, 486, 486, 487, 487, 523, 523, 539, 539, 554, 554, 570, 570, 592, 592, 599, 599, 600, 600, 606, 606, 666, 666, 686, 686], "q = (1/2, 1/2, 0)": [95, 95, 95, 95, 111, 111, 111, 111, 146, 146, 146, 146, 244, 244, 244, 244, 268, 268, 268, 268, 286, 286, 286, 286, 315, 315, 315, 315, 391, 391, 391, 391, 429, 429, 429, 429, 500, 500, 500, 500, 533, 533, 533, 533, 572, 572, 572, 572, 584, 584, 584, 584, 597, 597, 597, 597, 687, 687, 687, 687], "q = (1/2, 0, 0)": [96, 96, 97, 97, 120, 120, 133, 133, 133, 133, 139, 139, 198, 198, 251, 251, 260, 260, 261, 261, 300, 300, 304, 304, 317, 317, 332, 332, 375, 375, 385, 385, 402, 402, 463, 463, 477, 477, 520, 520, 533, 533, 550, 550, 555, 555, 572, 572, 582, 582, 591, 591, 595, 595, 600, 600, 671, 671, 682, 682], "q = (0, 1/2, 1/2)": [99, 99, 110, 110, 113, 113, 121, 121, 132, 132, 138, 138, 245, 245, 252, 252, 257, 257, 277, 277, 283, 283, 287, 287, 312, 312, 348, 348, 364, 364, 373, 373, 436, 436, 446, 446, 481, 481, 498, 498, 526, 526, 533, 533, 561, 561, 564, 564, 591, 591, 591, 591, 599, 599, 617, 617, 683, 683, 685, 685]}, "dispersion_cm-1": {"(ζ, 0, 0)": {"ζ = 0": [0, 0, 0, 95, 110, 114, 132, 142, 145, 148, 163, 173, 190, 191, 198, 218, 230, 258, 290, 297, 303, 314, 321, 327, 343, 343, 346, 352, 358, 364, 368, 378, 393, 427, 443, 450, 474, 482, 514, 529, 532, 535, 538, 544, 548, 555, 561, 561, 575, 579, 589, 589, 590, 597, 599, 601, 658, 675, 686, 686], "ζ = 1/4*": [57, 57, 85, 99, 111, 115, 129, 137, 140, 144, 149, 160, 189, 208, 212, 230, 243, 248, 286, 288, 302, 305, 313, 320, 323, 332, 337, 346, 366, 371, 372, 387, 396, 416, 451, 453, 471, 503, 504, 528, 530, 535, 539, 548, 558, 558, 561, 562, 580, 583, 585, 586, 596, 599, 599, 602, 662, 676, 681, 686], "ζ = 1/2": [96, 96, 97, 97, 120, 120, 133, 133, 133, 133, 139, 139, 198, 198, 251, 251, 260, 260, 261, 261, 300, 300, 304, 304, 317, 317, 332, 332, 375, 375, 385, 385, 402, 402, 463, 463, 477, 477, 520, 520, 533, 533, 550, 550, 555, 555, 572, 572, 582, 582, 591, 591, 595, 595, 600, 600, 671, 671, 682, 682]}, "(0, ζ, 0)": {"ζ = 0": [0, 0, 0, 95, 110, 114, 130, 142, 145, 148, 163, 173, 190, 198, 215, 217, 228, 258, 290, 296, 303, 314, 321, 325, 343, 343, 346, 357, 364, 368, 378, 388, 389, 427, 443, 446, 450, 474, 514, 529, 531, 532, 535, 539, 544, 555, 555, 561, 574, 575, 579, 589, 590, 597, 601, 605, 658, 675, 686, 700], "ζ = 1/4*": [37, 43, 74, 92, 106, 111, 128, 135, 144, 150, 158, 168, 190, 197, 215, 216, 235, 275, 278, 296, 300, 310, 317, 324, 328, 343, 350, 360, 364, 370, 373, 384, 407, 435, 440, 447, 451, 468, 519, 529, 530, 531, 534, 542, 542, 558, 558, 564, 565, 573, 582, 585, 589, 599, 600, 603, 665, 680, 686, 697], "ζ = 1/2": [70, 70, 81, 81, 121, 121, 123, 123, 143, 143, 159, 159, 193, 193, 214, 214, 253, 253, 296, 296, 306, 306, 309, 309, 337, 337, 346, 346, 372, 372, 378, 378, 427, 427, 451, 451, 452, 452, 526, 526, 530, 530, 537, 537, 552, 552, 558, 558, 576, 576, 578, 578, 590, 590, 603, 603, 679, 679, 690, 690]}, "(0, 0, ζ)": {"ζ = 0": [0, 0, 0, 95, 110, 114, 130, 142, 145, 148, 163, 173, 191, 198, 215, 218, 226, 258, 290, 296, 303, 314, 325, 328, 343, 346, 352, 358, 359, 364, 368, 382, 389, 427, 443, 446, 450, 474, 514, 529, 531, 532, 535, 538, 548, 555, 558, 574, 575, 579, 582, 589, 597, 599, 601, 605, 658, 675, 675, 686], "ζ = 1/4*": [51, 61, 91, 98, 103, 117, 130, 136, 137, 141, 143, 167, 193, 222, 228, 230, 236, 245, 284, 285, 301, 306, 320, 326, 326, 344, 345, 347, 358, 360, 372, 377, 404, 436, 446, 455, 457, 470, 516, 520, 521, 530, 531, 536, 553, 556, 564, 566, 583, 586, 593, 597, 599, 600, 601, 607, 660, 673, 678, 688], "ζ = 1/2": [92, 92, 98, 98, 106, 106, 129, 129, 132, 132, 152, 152, 209, 209, 250, 250, 264, 264, 270, 270, 285, 285, 305, 305, 331, 331, 342, 342, 359, 359, 368, 368, 431, 431, 457, 457, 486, 486, 487, 487, 523, 523, 539, 539, 554, 554, 570, 570, 592, 592, 599, 599, 600, 600, 606, 606, 666, 666, 686, 686]}}, "density_of_states": {"bin_width_cm-1": 40, "percent_of_modes": [0, 1, 9, 8, 1, 5, 7, 9, 5, 7, 4, 5, 4, 10, 12, 5, 3, 4]}, "mean_frequency_cm-1": 382, "mean_frequency_by_element_cm-1": {"Er": 142, "Co": 332, "O": 480}, "debye_temperature_of_the_mean_frequency_K": 733, "widest_gap_cm-1": 37, "branch_groups": [{"branches": 12, "range_cm-1": [0, 173], "kinetic_energy_percent": {"Er": 87}}, {"branches": 44, "range_cm-1": [189, 617], "kinetic_energy_percent": {"O": 71, "Co": 25}}, {"branches": 4, "range_cm-1": [654, 700], "kinetic_energy_percent": {"O": 93}}], "zero_point_energy_meV_per_atom": 71.1, "vibrational_free_energy_meV_per_atom": {"50 K": 71, "100 K": 70, "200 K": 62, "298 K": 48, "600 K": -32, "1000 K": -192}, "vibrational_entropy_J_per_K_mol_atoms": {"50 K": 1.0, "100 K": 3.9, "200 K": 10.9, "298 K": 17.4, "600 K": 32.1, "1000 K": 44.2}, "isochoric_heat_capacity_J_per_K_mol_atoms": {"50 K": 2.4, "100 K": 6.6, "200 K": 14.1, "298 K": 18.5, "600 K": 23.0, "1000 K": 24.2}, "isochoric_specific_heat_at_298_K_J_per_g_K": 0.337, "mean_on_site_force_constant_N_per_m": {"Er": 254, "Co": 439, "O": 235}, "rms_displacement_along_one_axis_at_298_K_Å": {"Er": 0.059, "Co": 0.049, "O": 0.066}, "rms_displacement_along_one_axis_at_0_K_Å": {"Er": 0.029, "Co": 0.032, "O": 0.051}, "rms_displacement_by_axis_at_298_K_Å": {"Er": {"a": 0.056, "b": 0.059, "c": 0.061}, "Co": {"a": 0.049, "b": 0.048, "c": 0.05}, "O": {"a": 0.066, "b": 0.067, "c": 0.066}}}, "structure": {"cell": {"a": 5.401, "b": 7.308, "c": 5.083}, "sites": [["Er", "4c", 0.0734, 0.25, 0.5205], ["Co", "4a", 0, 0, 0], ["O", "4c", 0.4703, 0.25, 0.3968], ["O", "8d", 0.1981, 0.5515, 0.3081]], "relaxed_in": "r²SCAN+U (U = 2.3 eV on Co)", "starting_structure": "a measured one from the Crystallography Open Database"}, "ground_state": {"method": "r²SCAN+U", "program": "our DFT code", "energy_above_hull_meV_per_atom": 0, "magnetic_order_without_4f_moments": "none"}, "notes_on_the_results": {"notes": ["The zone's boundary is listed only where a wave doubles the cell. The softest mode there has 72% of its kinetic energy on Er, 15% on Co and 13% on O, and moves the atoms mostly along c. Er moves furthest.", "The remaining notes are on the crystal's structure and ground state.", "Learned potentials relaxed some other structures of this formula and put them higher, and DFT didn't calculate them, so one may still be lower."]}, "run_times": {"this_property": ["Our DFT code, r²SCAN+U single point (20 atoms, 192 k-points): 62 s on 4 vCPUs (Intel Xeon).", "Our DFT code, r²SCAN+U single point, 80 runs: from 26 s (20 atoms, 192 k-points) to 2.7 min (40 atoms, 96 k-points) on 16 vCPUs (Intel Xeon), summing to 1.7 h.", "Our DFT code, r²SCAN+U DFPT permittivity and Born charges with their ground state (20 atoms, 72 k-points, 288-point k-mesh for the field's response in a reduced basis): 3.4 min on 16 vCPUs (Intel Xeon).", "phonopy, phonon spectrum and thermal properties from given force constants (20 atoms): 3 s on 4 vCPUs (AMD EPYC).", "phonopy, phonon density of states from given force constants (20 atoms): 2 s on 4 vCPUs (AMD EPYC).", "phonopy, phonon dispersion from given force constants (20 atoms): 2 s on 4 vCPUs (AMD EPYC).", "Together these used 28 vCPU-hours."]}}